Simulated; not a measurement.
{"formula": "C", "space_group": "Fd-3m", "property": "a dopant's or impurity's charge states, levels and formation energy", "of": {"defect": "Pb on C's site"}, "series": ["Guests on C's site in C (Fd-3m)", "Pb on C's site in different crystals"], "results": {"r²SCAN": {"method": {"name": "r²SCAN supercell at one k-point, searched from several starting structures in PBEsol, corrected for its size, and set against HSE06's band edges, with the energies of the states that are stable or nearly so from a larger supercell of 280 atoms", "program": "VASP 6.6.1 for the supercells and the alignment of the band edges, and our DFT code for the host's permittivities, gap in HSE06 and competing phases, with our own scripts for the search, the relaxations and the size correction", "known_error": "As it's run here, against 16 measured levels of s and p elements on a site (12 in Si or Ge), this method was 0.09 eV off on average, or 7% of the gap (34% at worst), where guessing mid-gap is 31% off. That passed our mark. It gave no value for 2 more. The tests of the method as it's run here weren't blind: the calculation, and our rules for which values count, were refined after results on those cases had been seen, though nothing was fitted to them. Formation energies were checked only for 8 interstitial 3d metals in Si, and were 0.43 eV (16%) from measured ones on average, and mostly too low.", "formation_energies": "They are VASP's, all lowered by 0.07 eV, which is our DFT code's difference from it on single points at a charge of 0, each with its own elements. That is because VASP's PAW files here are lighter."}, "values": {"host_band_gap_in_HSE06_eV": 5.3, "stable_charges": [1, 0], "transition_levels": [{"charges": "+1/0", "above_valence_band_eV": 0.56, "below_conduction_band_eV": 4.74}], "formation_energy_with_fermi_level_at_valence_band_top_eV": {"+1": 17.0, "0": 17.56}, "formation_energy_with_fermi_level_in_mid_gap_eV": 17.56, "growth_for_these_energies": {"favours_the_defect": "most", "chemical_potentials_from_elements_at_0_K_eV": {"Pb": 0.0, "C": 0.12}, "in_equilibrium_with": ["elemental Pb"]}, "unpaired_electrons": {"+1": 1, "0": 0}, "capture_of_a_carrier": {"charge_before": 1, "captures": "electron", "zero_phonon_line_eV": 4.74, "relaxation_energy_eV": 0.11, "mean_phonon_energy_meV": 143, "huang_rhys_factor": 0.8, "classical_barrier_to_nonradiative_capture_eV": 48.98, "emission_peak_if_radiative_eV": 4.63, "emission_width_at_300_K_eV": 0.3}}, "bader_charges": {"method": "Bader's partition of r²SCAN's density in our DFT code, on VASP's structures and spins, in units of e. They are usually much smaller than formal charges.", "by_the_cell's_charge": {"+1": {"guest": 1.4, "atom_that_it_replaces": 0.0, "nearest_neighbours": [{"element": "C", "count": 4, "mean_charge": -0.32, "in_the_perfect_crystal": 0.0}]}, "0": {"guest": 1.36, "atom_that_it_replaces": 0.0, "nearest_neighbours": [{"element": "C", "count": 4, "mean_charge": -0.33, "in_the_perfect_crystal": 0.0}]}}}, "second_code": {"method": "Our DFT code repeated the stable states in r²SCAN as single points on VASP's structures and spins, with its own PAW files and its own energies of the elements. It then searched each for a lower electronic state, with the spin free and the atoms held. The structures, the band edges, any change in a larger supercell and any hydrogen-like estimate are taken from the first calculation, so those aren't checked.", "levels_above_valence_band": {"(+1/0)": {"VASP_eV": 0.56, "dft_eV": 0.57, "difference_as_percent_of_the_gap": 0.3}}, "formation_energy_from_the_elements_in_mid_gap": {"VASP_eV": 17.51, "dft_eV": 17.44, "difference_as_percent": -0.4}, "search_by_charge": {"+1": "It found no state more than 0.05 eV lower.", "0": "It found no state more than 0.05 eV lower."}}, "g0w0": {"method": "Our DFT code ran G₀W₀ from r²SCAN, without spin–orbit coupling, on the host's own cell, with a k-mesh of 6×6×6, and on the defect's closed shells, with the supercell's 128 sites and one k-point. A closed shell's quasiparticle gives the level with the atoms held, and our own code corrects that for the cell's size, taking its charge as a point. VASP's energy of the relaxation that follows is added where an electron leaves, and subtracted where one arrives. A level that takes several electrons at once is the mean of its steps. These levels weren't converged in the cell's size or checked against measurements, and a d or f level can depend strongly on the functional from which G₀W₀ starts.", "host's_gap_eV": 5.78, "levels": {"(+1/0)": {"r²SCAN's_level_as_percent_of_HSE06's_gap": 11, "G₀W₀'s_level_above_its_valence_band_eV": 0.44, "as_percent_of_its_gap": 8, "steps": [{"from_charge": 0, "to_charge": 1, "G₀W₀'s_level_with_the_atoms_held_eV": 0.55, "r²SCAN's_relaxation_energy_in_the_first_supercell_eV": 0.14, "change_in_a_larger_supercell_eV": -0.25}]}}}}, "HSE06": {"method": {"name": "HSE06 supercell at one k-point, with the atoms relaxed from where r²SCAN left them after a search in PBEsol, and corrected for its size, with r²SCAN's changes of energy in a larger supercell of 280 atoms", "program": "Our DFT code, after the semilocal runs in VASP 6.6.1, with our own scripts for the search, the relaxations and the size correction", "known_error": "As it's run here, against 18 measured levels of s and p elements on a site (13 in Si or Ge), this method was 0.08 eV off on average, or 9% of the gap (36% at worst), and mostly too high, where guessing mid-gap is 32% off. That passed our mark. The tests of the method as it's run here weren't blind: the calculation, and our rules for which values count, were refined after results on those cases had been seen, though nothing was fitted to them."}, "values": {"host_band_gap_eV": 5.3, "stable_charges": [1, 0], "transition_levels": [{"charges": "+1/0", "above_valence_band_eV": 0.23, "below_conduction_band_eV": 5.07}], "capture_of_a_carrier": {"charge_before": 1, "captures": "electron", "zero_phonon_line_eV": 5.07, "relaxation_energy_eV": 0.18, "mean_phonon_energy_meV": 143, "huang_rhys_factor": 1.3, "classical_barrier_to_nonradiative_capture_eV": 32.4, "emission_peak_if_radiative_eV": 4.88, "emission_width_at_300_K_eV": 0.38}}}, "DD-RSH-CAM": {"method": {"name": "DD-RSH-CAM supercell at one k-point, with the atoms relaxed from where r²SCAN left them after a search in PBEsol, and corrected for its size, with r²SCAN's changes of energy in a larger supercell of 280 atoms", "program": "Our DFT code, after the semilocal runs in VASP 6.6.1, with our own scripts for the search, the relaxations and the size correction", "known_error": "As it's run here, against 16 measured levels of s and p elements on a site (13 in Si or Ge), this method was 0.10 eV off on average, or 10% of the gap (42% at worst), and mostly too high, where guessing mid-gap is 31% off. That passed our mark. It gave no value for 2 more. The tests of the method as it's run here weren't blind: the calculation, and our rules for which values count, were refined after results on those cases had been seen, though nothing was fitted to them."}, "values": {"host_band_gap_eV": 5.56, "stable_charges": [1, 0], "transition_levels": [{"charges": "+1/0", "above_valence_band_eV": 0.45, "below_conduction_band_eV": 5.11}], "capture_of_a_carrier": {"charge_before": 1, "captures": "electron", "zero_phonon_line_eV": 5.11, "relaxation_energy_eV": 0.19, "mean_phonon_energy_meV": 145, "huang_rhys_factor": 1.3, "classical_barrier_to_nonradiative_capture_eV": 31.86, "emission_peak_if_radiative_eV": 4.92, "emission_width_at_300_K_eV": 0.39}}}}, "agreement": "The functionals r²SCAN, HSE06 and DD-RSH-CAM agree that this defect can turn positive (a donor level), and that it is stable at a charge of +1 and 0. A level counts here however deep it is, and needn't dope the crystal. The one level that can be compared is (+1/0): r²SCAN, HSE06 and DD-RSH-CAM put it 11%, 4% and 8% of the way up their gaps, and differ by 7% of the gap. These results aren't independent: the hybrids start from r²SCAN's structures and spins, or from each other's, and try no other charge, and r²SCAN takes HSE06's band edges.", "formation_energy_from_the_elements_in_mid_gap": {"about": "The guest comes from its element at 0 K, and any atom that it replaces returns to its own, so no compound limits their chemical potentials. The Fermi level is in the middle of HSE06's gap, and each method has its own lowest charge there. The elements have r²SCAN's structures and magnetic orders in each method, but for weak moments and moves worth under 0.05 eV, and any change that r²SCAN found in a larger supercell is added in each. Unless it's noted otherwise, the r²SCAN and rev-vdW-DF2 values are VASP's, shifted by our DFT code's difference from it on single points in r²SCAN. The HSE06 value comes from the same code and supercells as its levels, with no dispersion forces. The rev-vdW-DF2 value comes from single points in VASP on r²SCAN's structures and spins, at each charge within 0.5 eV of the lowest in r²SCAN. HSE06's and rev-vdW-DF2's formation energies haven't been checked against measurements.", "r²SCAN": {"program": "VASP, shifted towards our DFT code", "charge": 0, "energy_eV": 17.44}, "HSE06": {"program": "our DFT code", "charge": 0, "energy_eV": 17.09, "by_charge_with_fermi_level_at_valence_band_top_eV": {"+1": 16.86, "0": 17.09}}, "rev-vdW-DF2": {"program": "VASP, shifted towards our DFT code", "charge": 0, "energy_eV": 17.18}, "agreement": {"on_the_sign": "they agree", "spread_eV": 0.35, "spread_as_percent_of_the_mean_size": 2}}, "explaining_quantities": {"about": "These are for the first supercell, and the charges that came out stable, except those whose energy is only an estimate. Each functional relaxes from the last one's structure, and stops once it's predicted to gain under 8 meV more (16 in r²SCAN, after its first step), so distances may be a few hundredths of an Å off its own minimum, or still the last one's. One k-point can split bonds that should be equal, by as much as 6% for a soft centre in a narrow gap, and so a splitting of that size doesn't show a real distortion. A guest's move off its site may be false too. Orbitals are Kohn–Sham ones at the supercell's one k-point, which misses the band edges, and count from that functional's own valence-band top with no correction for the cell's charge, so they aren't transition levels. The nearest atoms needn't all be bonded.", "host_band_edges_on_r²SCAN's_structure_with_the_mean_potentials_aligned": {"r²SCAN": {"valence_band_top_eV": 0.0, "conduction_band_bottom_eV": 4.33}, "HSE06": {"valence_band_top_eV": -0.6, "conduction_band_bottom_eV": 4.7}}, "host_static_permittivity_in_r²SCAN_principal_values": [5.8, 5.8, 5.8], "r²SCAN": {"moments_and_shares": "within VASP's atomic spheres", "nearest_atoms_of_the_replaced_atom_Å": {"C": [1.54, 1.54, 1.54, 1.54]}, "by_charge": {"+1": {"nearest_atoms_Å": {"C": [1.91, 1.91, 1.94, 1.94]}, "guest_off_its_site_Å": 0.02, "largest_move_of_a_host_atom_Å": 0.38, "the_cell's_moment_μB": 1, "moment_on_the_guest_μB": 0.12, "highest_filled_orbital": {"eV": 0.1, "percent_on_the_guest": 11}, "lowest_empty_orbital": {"eV": 0.55, "percent_on_the_guest": 18}}, "0": {"nearest_atoms_Å": {"C": [1.91, 1.91, 1.91, 1.91]}, "guest_off_its_site_Å": 0.01, "largest_move_of_a_host_atom_Å": 0.37, "the_cell's_moment_μB": 0, "highest_filled_orbital": {"eV": 0.5, "percent_on_the_guest": 19}, "lowest_empty_orbital": {"eV": 4.91, "percent_on_the_guest": 1}}}}, "HSE06": {"moments_and_shares": "Hirshfeld's and Voronoi's, in our DFT code", "nearest_atoms_of_the_replaced_atom_Å": {"C": [1.54, 1.54, 1.54, 1.54]}, "by_charge": {"+1": {"nearest_atoms_Å": {"C": [1.91, 1.91, 1.94, 1.94]}, "guest_off_its_site_Å": 0.02, "largest_move_of_a_host_atom_Å": 0.39, "the_cell's_moment_μB": 1, "moment_on_the_guest_μB": 0.12, "highest_filled_orbital": {"eV": 0.1, "percent_on_the_guest": 10}, "lowest_empty_orbital": {"eV": 1.1, "percent_on_the_guest": 10}}, "0": {"no_atom_moved_in_this_functional": true, "nearest_atoms_Å": {"C": [1.91, 1.91, 1.91, 1.91]}, "guest_off_its_site_Å": 0.01, "largest_move_of_a_host_atom_Å": 0.37, "the_cell's_moment_μB": 0, "highest_filled_orbital": {"eV": 0.5, "percent_on_the_guest": 9}, "lowest_empty_orbital": {"eV": 5.91, "percent_on_the_guest": 1}}}}, "DD-RSH-CAM": {"moments_and_shares": "Hirshfeld's and Voronoi's, in our DFT code", "nearest_atoms_of_the_replaced_atom_Å": {"C": [1.54, 1.54, 1.54, 1.54]}, "by_charge": {"+1": {"nearest_atoms_Å": {"C": [1.91, 1.91, 1.94, 1.94]}, "guest_off_its_site_Å": 0.02, "largest_move_of_a_host_atom_Å": 0.39, "the_cell's_moment_μB": 1, "moment_on_the_guest_μB": 0.11, "highest_filled_orbital": {"eV": 0.13, "percent_on_the_guest": 10}, "lowest_empty_orbital": {"eV": 1.52, "percent_on_the_guest": 10}}, "0": {"nearest_atoms_Å": {"C": [1.91, 1.91, 1.92, 1.92]}, "guest_off_its_site_Å": 0.0, "largest_move_of_a_host_atom_Å": 0.38, "the_cell's_moment_μB": 0, "highest_filled_orbital": {"eV": 0.5, "percent_on_the_guest": 9}, "lowest_empty_orbital": {"eV": 6.21, "percent_on_the_guest": 1}}}}}, "structure": {"host": {"relaxed_in": "r²SCAN", "relaxed_by": "our DFT code", "origin_choice": 2, "cell": {"a": 3.56}, "sites": [["C", "8a", 0.125, 0.125, 0.125]], "starting_structure": "a measured one from the Crystallography Open Database"}, "defect_in_r²SCAN": {"supercell_vectors_Å": [[7.119, -7.119, 0.0], [7.119, 0.0, 7.119], [0.0, -7.119, 7.119]], "the_16_nearest_atoms_from_the_guest_by_charge_Å": {"+1": [["C", 1.08, 1.11, -1.11], ["C", 1.08, -1.11, 1.12], ["C", -1.16, -1.1, -1.1], ["C", -1.16, 1.1, 1.1], ["C", -0.04, -1.82, -1.82], ["C", -0.04, 1.82, 1.82], ["C", 1.82, -1.84, 0.03], ["C", 1.82, 1.84, -0.03], ["C", 1.82, 0.03, -1.84], ["C", 1.82, -0.03, 1.84], ["C", 0.0, -1.84, 1.84], ["C", 0.0, 1.84, -1.84], ["C", -1.86, -1.83, -0.02], ["C", -1.86, 1.83, 0.02], ["C", -1.86, -0.02, -1.83], ["C", -1.86, 0.02, 1.83]], "0": [["C", 1.1, 1.11, -1.11], ["C", 1.1, -1.11, 1.11], ["C", -1.11, 1.1, 1.1], ["C", -1.11, -1.1, -1.1], ["C", 1.83, -0.03, 1.84], ["C", 1.83, 1.84, -0.03], ["C", 1.83, 0.03, -1.84], ["C", 1.83, -1.84, 0.03], ["C", 0.02, -1.84, 1.84], ["C", 0.02, 1.84, -1.84], ["C", -0.04, -1.84, -1.84], ["C", -0.04, 1.84, 1.84], ["C", -1.85, 0.03, 1.84], ["C", -1.85, -0.03, -1.84], ["C", -1.85, -1.84, -0.03], ["C", -1.85, 1.84, 0.03]]}}}, "notes": {"on all the methods": ["Charges from +4 to −2 were calculated, in a supercell of 128 atoms whose images lie 10.1 Å apart. There, at one mean-value k-point, away from Γ, VASP relaxed 34 defect structures with PBEsol, and then, with r²SCAN, the best at each charge that the defect held. A relaxation stops, often at its first step in the second functional, once it is predicted to gain under 4 meV more in the first or 8 meV in the second (16 after its first step), and that gain is counted. One that runs out of steps may have up to 50 meV left. The size correction (after Kumagai and Oba) uses a static permittivity of 5.8. Of the structures in PBEsol, 12 began from random distortions, at charges of +2, +1 and 0. Where PBEsol left other forms near the best there, the lowest few were relaxed in r²SCAN too. That stage found no clearly lower state that is counted.", "Spin–orbit coupling is left out, and could move a level in the 6p shell of Pb by half an eV or more, though hardly one in its 6s shell.", "At a charge of 0 the larger supercell changed the energy by far more than is usual, so the two cells may have relaxed to different structures, and the energies and levels there are less sure.", "Only the nearest neighbours are listed, so longer bonds may be left out.", "Every value leaves out spin–orbit coupling, which in r²SCAN hardly changes the host's gap.", "The host was relaxed with its symmetry kept. On a coarser k-mesh that both codes took, VASP's gap with the supercell's PAW files differs from our DFT code's in HSE06 by −0.018 eV (−0.3%), and in DD-RSH-CAM by −0.009 eV (−0.2%).", "DD-RSH-CAM's share of exact exchange comes from the electronic permittivity in r²SCAN, and wasn't made self-consistent. Fitted to the screening in the random-phase approximation on r²SCAN's bands, its inverse range is 1.68 Å⁻¹.", "The search can still miss a lower structure. In 91 settled defects of a random sample, twelve further random starting structures at each charge that they held lowered the least energy at some Fermi level by over 0.1 eV in 11, in r²SCAN's first supercell. The median of those falls was 0.4 eV (17% of the gap), and the largest 1.9 eV. Counting unstable charges too, 27 of 424 states fell by over 0.1 eV. This record's values include no such further random structures.", "To scale any error here, 0.1 eV is 1.9% of this crystal's gap in HSE06. The tests and other runs of ours that the methods' notes cite mostly used earlier builds of the programs."], "on r²SCAN": ["Aligned by the mean electrostatic potential, HSE06's valence-band top lies 0.60 eV below r²SCAN's, and its conduction-band bottom 0.38 eV above r²SCAN's, whose gap is 4.33 eV with the supercell's settings. Unless it is said below, a deep level stays put while those edges move, so its depth changes by that edge's shift.", "With r²SCAN, VASP also relaxed the states that are stable or nearly so in a larger supercell, of 280 atoms whose images lie 12.8 Å apart, and corrected them likewise. That changed their energies by −0.38 eV at +2, −0.35 eV at +1 and −0.59 eV at 0. The results include those changes, while the structures are the first cell's. Any other charge takes the change of the nearest one that was repeated. Counting from the valence-band top, the first cell alone gave (+1/0) at 0.81 eV. A still larger cell might move (+1/0) and the formation energy by up to as much again, either way.", "At a charge of 0, it has 4 C at 1.91 Å, where C had 4 C at 1.54 Å. At a charge of +1, with one unpaired electron and 50% of the atoms' spin on two C and one Pb, it has 4 C at 1.91 to 1.94 Å, where C had 4 C at 1.54 Å.", "At a charge of +1 the defect can capture an electron from the conduction-band bottom, which frees 4.74 eV. The atoms then move, by 0.4 amu^½ Å in mass-weighted distance, and give 0.11 eV to phonons, so the emission peaks at 4.63 eV. That relaxation includes its change of −0.04 eV from the first supercell to the larger one in r²SCAN, since that cell changed the two charges' energies unequally. By the forces that set off that motion, the phonons' mean energy is 143 meV, and so the Huang–Rhys factor is 0.8. That makes the band 0.29 eV wide at half its height in the cold, and 0.30 eV at 300 K. The two states' parabolas cross 49.0 eV up, which is the classical barrier to capture without light. Any error in HSE06's gap passes into these energies. Stiff modes rule the phonons' mean energy, so the Huang–Rhys factor is a lower bound. In our tests of an earlier version of this method in GaN, emission peaks were 0.15 to 0.9 eV too low, or 4 to 26% of its gap.", "These numbers aren't settled, and are only for information. With the Fermi level at the valence-band top, the formation energy came out at 17.03 eV at a charge of +2.", "With the Fermi level at the valence-band top, the formation energy is 21.09 eV at a charge of +4 and 18.70 eV at +3. By these runs those charges are never stable, and in a larger cell the defect may not keep them.", "The supercell's shape and volume were held, and the strain around this Pb reaches its images, so the formation energies may be too high or too low.", "The level (+1/0) lies inside r²SCAN's own valence band, and would leave the gap if it moved with that edge to HSE06's. HSE06 often makes so wide a gap too narrow, by a few tenths of an eV or, in the widest, by over 2 eV, so levels may lie further from one edge or both than is given, and one just inside the true gap may be missed. The edges' error also passes into the formation energies of charged states, and of those with a shallow or localised carrier.", "The chemical potentials rest on energies at 0 K in r²SCAN, by our DFT code, of the elements, the host and any competing phases, each relaxed within its symmetry and searched for lower magnetic states in small cells. Those phases were picked from lists of known and predicted crystals by earlier calculations and learned potentials' estimates, so one may have been missed. Unmeasured cells that seem to be only the host with a little of the guest weren't counted.", "Carbon's chemical potential is diamond's own, counted from graphite."], "on HSE06": ["Our DFT code then relaxed the perfect cell and six of the defect's structures in HSE06, on the same lattice. The perfect cell's atoms hardly moved. The valence-band top is the perfect cell's highest level, moved by HSE06's step from its k-point to the true top, and the gap of 5.3 eV is HSE06's by our DFT code.", "At each structure's end our DFT code searched for a lower electronic state, with the net spin free. The atoms were held in that search, so it can miss a state that is lower only once they have moved. For the states that count it found none more than 0.03 eV lower.", "With r²SCAN, VASP also relaxed the states that are stable or nearly so in a larger supercell, of 280 atoms whose images lie 12.8 Å apart, and corrected them likewise. That changed their energies by −0.38 eV at +2, −0.35 eV at +1 and −0.59 eV at 0. HSE06 wasn't run in that cell, and its energies at those charges are given the same changes. A still larger cell might move a level by up to as much again, either way. Any other charge takes the change of the nearest one that was repeated.", "As the Fermi level rises through the gap, the defect's charge goes from +1 to 0. (+1/0) lies 0.23 eV above the valence-band top and 5.07 eV below the conduction-band bottom. No negative state was found to be stable in the gap.", "Counting from the valence-band top, the study from r²SCAN's energies, in the same gap, has (+1/0) at 0.56 eV.", "At a charge of 0, it has 4 C at 1.91 Å, where C had 4 C at 1.54 Å. At a charge of +1, with one unpaired electron and 44% of the atoms' spin on two C and one Pb, it has 4 C at 1.91 to 1.94 Å, where C had 4 C at 1.54 Å.", "The defect's own relaxation in HSE06 gained 0.03 eV at +4, 0.01 eV at +3, 0.02 eV at +2, 0.00 eV at +1 and 0.00 eV at 0.", "At a charge of +1 the defect can capture an electron from the conduction-band bottom, which frees 5.07 eV. The atoms then move, by 0.4 amu^½ Å in mass-weighted distance, and give 0.18 eV to phonons, so the emission peaks at 4.88 eV. By the forces that set off that motion, the phonons' mean energy is 143 meV, and so the Huang–Rhys factor is 1.3. That makes the band 0.38 eV wide at half its height in the cold, and 0.38 eV at 300 K. The two states' parabolas cross 32.4 eV up, which is the classical barrier to capture without light. Any error in HSE06's gap passes into these energies. Stiff modes rule the phonons' mean energy, so the Huang–Rhys factor is a lower bound. This hybrid's light, as it's calculated here, wasn't checked against measurement.", "HSE06 often makes so wide a gap too narrow, by a few tenths of an eV or, in the widest, by over 2 eV, so levels may lie further from one edge or both than is given, and one just inside the true gap may be missed."], "on DD-RSH-CAM": ["Our DFT code then relaxed the perfect cell and six of the defect's structures in DD-RSH-CAM, on the same lattice. The perfect cell's atoms hardly moved. The valence-band top is the perfect cell's highest level, moved by DD-RSH-CAM's step from its k-point to the true top, and the gap of 5.6 eV is DD-RSH-CAM's by our DFT code. DD-RSH-CAM's share of exact exchange falls from 100% at short range to 17% at long range, which is the inverse of the crystal's electronic permittivity, and is half way between at 0.3 Å.", "At each structure's end our DFT code searched for a lower electronic state, with the net spin free. The atoms were held in that search, so it can miss a state that is lower only once they have moved. For the states that count it found none more than 0.03 eV lower.", "With r²SCAN, VASP also relaxed the states that are stable or nearly so in a larger supercell, of 280 atoms whose images lie 12.8 Å apart, and corrected them likewise. That changed their energies by −0.38 eV at +2, −0.35 eV at +1 and −0.59 eV at 0. DD-RSH-CAM wasn't run in that cell, and its energies at those charges are given the same changes. A still larger cell might move a level by up to as much again, either way. Any other charge takes the change of the nearest one that was repeated.", "As the Fermi level rises through the gap, the defect's charge goes from +1 to 0. (+1/0) lies 0.45 eV above the valence-band top and 5.11 eV below the conduction-band bottom. No negative state was found to be stable in the gap.", "Counting from the valence-band top, the study from r²SCAN's energies, in HSE06's gap of 5.3 eV, has (+1/0) at 0.56 eV. That puts (+1/0) 4.74 eV below HSE06's conduction-band bottom.", "At a charge of 0, it has 4 C at 1.91 Å, where C had 4 C at 1.54 Å. At a charge of +1, with one unpaired electron and 45% of the atoms' spin on two C and one Pb, it has 4 C at 1.91 to 1.94 Å, where C had 4 C at 1.54 Å.", "The defect's own relaxation in DD-RSH-CAM gained 0.04 eV at +4, 0.02 eV at +3, 0.02 eV at +2, 0.01 eV at +1 and 0.00 eV at 0.", "At a charge of +1 the defect can capture an electron from the conduction-band bottom, which frees 5.11 eV. The atoms then move, by 0.4 amu^½ Å in mass-weighted distance, and give 0.19 eV to phonons, so the emission peaks at 4.92 eV. By the forces that set off that motion, the phonons' mean energy is 145 meV, and so the Huang–Rhys factor is 1.3. That makes the band 0.39 eV wide at half its height in the cold, and 0.39 eV at 300 K. The two states' parabolas cross 31.9 eV up, which is the classical barrier to capture without light. Any error in DD-RSH-CAM's gap passes into these energies. Stiff modes rule the phonons' mean energy, so the Huang–Rhys factor is a lower bound. This hybrid's light, as it's calculated here, wasn't checked against measurement."]}, "run_times": ["HSE06 single point, with a search for lower states, in our DFT code (128 atoms): 159 s on 8 vCPUs (AMD EPYC).", "HSE06 relaxation, with a search for lower states, in our DFT code, 7 runs (128 atoms): 114 to 1,975 s each on 8 vCPUs (AMD EPYC, Intel Xeon).", "HSE06 band edges of the host in our DFT code (2 atoms): 4 s on 16 vCPUs (AMD EPYC).", "DD-RSH-CAM single point, with a search for lower states, in our DFT code (128 atoms): 202 s on 8 vCPUs (AMD EPYC).", "DD-RSH-CAM relaxation, with a search for lower states, in our DFT code, 7 runs (128 atoms): 118 to 1,967 s each on 8 vCPUs (AMD EPYC, Intel Xeon).", "DD-RSH-CAM band edges of the host in our DFT code (2 atoms): 6 s on 16 vCPUs (AMD EPYC).", "HSE06 single point, with a search for lower states, in our DFT code (128 atoms): 8 s on one H200.", "DD-RSH-CAM single point, with a search for lower states, in our DFT code (128 atoms): 9 s on one H200.", "HSE06 single point of a reference in our DFT code, 2 runs (1 to 4 atoms): 16 to 17 s each on 8 vCPUs (AMD EPYC, Intel Xeon).", "r²SCAN single point, with a search for lower states, in our DFT code, 3 runs (128 atoms): 28 to 58 s each on 8 vCPUs (AMD EPYC).", "r²SCAN single point of a reference in our DFT code, 2 runs (1 to 4 atoms): 4 s each on 8 vCPUs (AMD EPYC, Intel Xeon).", "G₀W₀ of the host in our DFT code (2 atoms): 8 s on 16 vCPUs (AMD EPYC).", "G₀W₀ of a doped supercell in our DFT code (128 atoms): 94 s on 16 vCPUs (AMD EPYC)."]}